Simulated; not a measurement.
{"formula": "Ca2YZn2", "space_group": "P4/mbm", "property": "plasma frequency and Fermi velocity", "method": {"name": "r²SCAN", "program": "The DFT code and BoltzTraP2 26.3.1", "known_error": "In our tests on 28 metals, its plasma frequencies missed the measured ones by 13% in the median and were mostly too high, most of all in the magnets Fe and FeSn, at 1.7 and 2.6 times the measured."}, "notes": ["BoltzTraP2 interpolated the bands from 210 irreducible k-points. The sums over the Fermi surface are at 300 K, without spin–orbit coupling. The plasma frequency is Drude's, unscreened. All electrons are taken to have one mean free path λ, which isn't calculated. Correlations that make electrons heavier are left out."], "structure": {"cell": {"a": 7.452, "c": 4.924}, "sites": [["Ca", "4g", 0.1734, 0.6734, 0], ["Y", "2b", 0, 0, 0.5], ["Zn", "4h", 0.383, 0.883, 0.5]], "relaxed_in": "r²SCAN", "starting_structure": "a calculated one from the Alexandria database"}, "values": {"plasma_frequency_eV": 3.07, "rms_fermi_velocity_1e5_m_per_s": 3.51, "resistivity_times_mean_free_path_1e-16_ohm_m2": 20.0, "lowest_plasma_frequency_eV": 2.42, "highest_plasma_frequency_eV": 3.34, "resistivity_times_mean_free_path_along_best_axis_1e-16_ohm_m2": 17.7, "resistivity_times_mean_free_path_along_worst_axis_1e-16_ohm_m2": 26.8}, "ground_state": {"method": "r²SCAN", "program": "dft", "energy_above_hull_meV_per_atom": 99, "magnetic_order": "none"}, "notes_on_the_results": {"notes": ["The plasma frequency is 3.34 eV in the ab plane and 2.42 along c, with a root mean square of 3.07. On their own k-mesh, these sums have 0.80 states per eV and atom at the Fermi level.", "The resistivity times λ is 17.7 × 10⁻¹⁶ Ω m² in the ab plane and 26.8 along c, with a harmonic mean of 20.0."]}, "run_times": {"this_property": ["r²SCAN single point with band energies (10 atoms, 160 k-points, bands at 42 k-points): 21 s on 4 vCPUs (Intel Xeon).", "r²SCAN single point with band energies, 4 runs (10 atoms, 160 k-points): from 9 s (bands at 90 k-points) to 26 s (bands at 320 k-points) on 16 vCPUs, summing to 61 s.", "BoltzTraP2, band interpolation and Boltzmann transport, 3 runs (10 atoms, 10 bands): from 3 s (42 irreducible k-points) to 3 s (210 irreducible k-points) on 4 vCPUs (Intel Xeon), summing to 9 s.", "Together these used 18 vCPU-minutes."]}}